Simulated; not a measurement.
{"formula": "NaWO2(PO4)", "space_group": "P2_1/c", "property": "Bader charges", "method": {"name": "r²SCAN, with Bader's analysis of the density", "program": "our DFT code", "known_error": "In our tests on over 100 crystals, our DFT code's and VASP's mean charges of an element differed by 0.01 e in the median, and by about 0.3 e at most, in perchlorates, where our DFT code's match a calculation with all the electrons."}, "notes": ["Sites are numbered by element in the order of the structure's list, and are given only where an element's atoms differ by 0.05 e or more.", "A Bader charge is not an oxidation state: in a salt it's usually smaller, and in an alloy it also counts how the atoms share the space.", "Our own script averages the atoms' charges, and gives any maximum of the density on a bond between two like atoms of a non-metal or metalloid to those atoms.", "The values leave out spin–orbit coupling.", "The remaining notes are on the crystal's structure and ground state.", "In a wide-gap oxide of Ti, V, Nb, Ta, Mo or W, the gap in r²SCAN is typically 0 to 15% below the measured edge of absorption, by our tests."], "values": {"mean_charges_e": {"Na": 0.91, "W": 3.13, "P": 3.9, "O": -1.32}, "charges_of_unlike_sites_e": {"O1": -1.03, "O2": -1.45, "O3": -0.95, "O4": -1.47, "O5": -1.53, "O6": -1.0, "O7": -1.52, "O8": -1.46, "O9": -1.53, "O10": -1.44, "O11": -1.0, "O12": -1.52}, "mean_basin_volumes_Å3": {"Na": 9.2, "W": 9.1, "P": 2.7, "O": 15.5}}, "structure": {"cell": {"a": 6.352, "b": 11.953, "c": 13.501, "beta": 116.64}, "sites": [["Na", "4e", 0.0759, 0.2075, 0.1197], ["Na", "4e", 0.3858, 0.6808, 0.8512], ["W", "4e", 0.142, 0.1027, 0.8869], ["W", "4e", 0.384, 0.605, 0.1314], ["P", "4e", 0.1849, 0.1133, 0.4359], ["P", "4e", 0.3656, 0.5415, 0.6227], ["O", "4e", 0.0208, 0.1672, 0.757], ["O", "4e", 0.0746, 0.5772, 0.1267], ["O", "4e", 0.0974, 0.5381, 0.3577], ["O", "4e", 0.147, 0.6174, 0.5904], ["O", "4e", 0.2078, 0.2369, 0.4687], ["O", "4e", 0.2768, 0.6784, 0.0073], ["O", "4e", 0.295, 0.0699, 0.0619], ["O", "4e", 0.294, 0.0891, 0.3565], ["O", "4e", 0.3172, 0.0487, 0.543], ["O", "4e", 0.4698, 0.1073, 0.9132], ["O", "4e", 0.4709, 0.7074, 0.2332], ["O", "4e", 0.4866, 0.5245, 0.7476]], "relaxed_in": "r²SCAN", "starting_structure": "a calculated one from the Materials Project"}, "ground_state": {"method": "r²SCAN", "program": "our DFT code", "energy_above_hull_meV_per_atom": 0, "magnetic_order": "none"}, "run_times": {"this_property": ["Our DFT code, r²SCAN single point with Bader charges (72 atoms, 54 k-points): 75 s on 16 vCPUs (Intel Xeon)."]}}